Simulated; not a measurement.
{"formula": "BaN", "space_group": "Cmmm", "property": "band gap", "method": {"name": "HSE06, without phonons or spin–orbit coupling", "program": "dft", "known_error": "In our tests HSE06 closed several narrow gaps, of up to 0.3 eV, and an optical one of 0.75 eV. A zero can also be false where the real crystal has a lower symmetry."}, "notes": ["The calculation keeps the crystal's symmetry, so it could miss a gap that needs orbitals or charges to order, or atoms to pair."], "caution": "The crystal's structure or ground state is in some doubt; see the notes after the results.", "values": {"band_gap_eV": 0.0}, "structure": {"cell": {"a": 5.793, "b": 6.612, "c": 5.507}, "sites": [["Ba", "2a", 0, 0, 0], ["Ba", "2c", 0.5, 0, 0.5], ["N", "4i", 0, 0.405, 0]], "relaxed_in": "r²SCAN+rVV10", "starting_structure": "a calculated one from the Alexandria database"}, "ground_state": {"method": "r²SCAN+rVV10", "program": "dft", "energy_above_hull_meV_per_atom": 114, "band_gap_eV": 0.0, "magnetic_order": "none"}, "notes_on_the_results": {"notes": ["The remaining notes are on the crystal's structure and ground state.", "Another structure of this formula, one built by analogy with a form of SrN, in space group C2/m, lies 91 meV per atom below the crystal."]}, "run_times": {"this_property": ["HSE06 single point with band energies (4 atoms, 180 k-points, bands at 9 k-points): 22 s on 16 vCPUs (Intel Xeon)."]}}